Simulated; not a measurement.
{"formula": "Sc12MgNi6", "space_group": "Im-3", "property": "electric field gradients and quadrupole couplings", "method": {"name": "r²SCAN", "program": "our DFT code", "known_error": "In our tests on 74 crystals, none a known magnet or with a U, 83 quadrupole couplings lay typically 10% from the measured ones, but small ones can be far off, and in four salts with nearly degenerate d orbitals Fe's Mössbauer splittings were mostly 1.6 to 3 times too large."}, "notes": ["The gradients are for atoms at rest. Vzz is the tensor's principal value of largest size. A coupling is the size of eQVzz/h, for the isotope's tabulated quadrupole moment Q (Stone, IAEA, INDC(NDS)-0833, 2021).", "The gradient at Ni is less sure than the known error says. In our repeats of gradients over 0.3 × 10²¹ V/m² that passed our other checks, our DFT code's and VASP's sizes differed by over a quarter at 17 of 48 sites of Ni and 12 of 44 of Ir, against 4% of all others.", "The gradients are those of the magnetic state, whose order, uneven filling of the orbitals or slight distortion can give a site a gradient or an asymmetry that the structure's symmetry forbids. Where it makes a site's atoms differ, the largest is given. An NQR line leaves out the hyperfine field of that order, which would split it."], "caution": "Some of these results are doubtful; see the notes after them.", "structure": {"cell": {"a": 9.065}, "sites": [["Sc", "24g", 0, 0.1887, 0.3004], ["Mg", "2a", 0, 0, 0], ["Ni", "12e", 0.1287, 0, 0.5]], "relaxed_in": "r²SCAN", "starting_structure": "a calculated one from the Alexandria database"}, "values": {"sites": {"Sc": {"Vzz_1e21_V_per_m2": -1.41, "asymmetry": 0.7, "Vzz_axis": "at 87° to its shortest bond (to Ni)", "isotope": "45Sc", "quadrupole_coupling_size_MHz": 7.5, "highest_NQR_line_MHz": 1.52}, "Mg": {"Vzz_1e21_V_per_m2": 0.0}, "Ni": {"Vzz_1e21_V_per_m2": -6.64, "asymmetry": 0.91, "isotope": "61Ni", "quadrupole_coupling_size_MHz": 26.0, "highest_NQR_line_MHz": 14.7}}}, "ground_state": {"method": "r²SCAN", "program": "our DFT code", "energy_above_hull_meV_per_atom": 50, "magnetic_order": "ferromagnetic", "kind_of_order_is_decided_in_this_method": false}, "notes_on_the_results": {"notes": ["At Ni, a coarser mesh of k-points may change the gradient by up to a quarter, or by 0.04 × 10²¹ V/m² where it is small.", "Where the asymmetry is near 1, Vzz's sign and axis say little.", "The remaining notes are on the crystal's structure and ground state.", "The magnetic order is undecided, since the lowest states are too close to rank with confidence. DFT often gives a metal weak moments that the real one lacks, so this one's may not be real."]}, "run_times": {"this_property": ["Our DFT code, r²SCAN single point with electric field gradients, 2 runs (19 atoms, spin-polarised): 45 s (256 k-points) and 85 s (8×8×8 k-mesh) on 16 vCPUs (Intel Xeon)."]}}